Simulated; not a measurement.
{"formula": "Rb3Sc2PaTe6", "space_group": "C2/m", "property": "band gap", "method": {"name": "HSE06, without phonons or spin–orbit coupling", "program": "dft", "known_error": "In our tests HSE06 left no gap in two magnets that are measured to have one of about 1 eV or more."}, "notes": ["The calculation keeps the crystal's symmetry, so it could miss a gap that needs orbitals or charges to order, or atoms to pair.", "The remaining notes are on the crystal's structure and ground state.", "Few compounds of Pa have been made, so a missing competing phase is likelier than usual.", "A partly filled 5f shell has several states in r²SCAN, and a calculation can end in one that is up to 0.1 eV per atom above the lowest, with another gap and another ranking of the magnetic orders. In our tests, r²SCAN's volumes for metals with moments on uranium, plutonium or americium ran from 6% too small to 15% too large.", "The ground state's moments on protactinium are the spins alone, without the orbital moments that spin–orbit coupling brings. The real moments on protactinium, and their order, may be quite different, and in many such metals they vanish.", "DFT can miss strong correlation in the 5f bands of protactinium, so the real states at the Fermi level may be quite different.", "r²SCAN+rVV10 can give a metal moments that are too large, or that the real one lacks, and can choose the wrong order."], "caution": "Some of these results are doubtful; see the notes after them.", "structure": {"cell": {"a": 7.595, "b": 13.121, "c": 8.815, "beta": 106.69}, "sites": [["Rb", "2a", 0, 0, 0], ["Rb", "4g", 0, 0.338, 0], ["Sc", "4h", 0, 0.1679, 0.5], ["Pa", "2d", 0, 0.5, 0.5], ["Te", "4i", 0.2181, 0, 0.6959], ["Te", "8j", 0.2398, 0.3268, 0.6982]], "relaxed_in": "r²SCAN+rVV10", "starting_structure": "a calculated one from the Alexandria database"}, "values": {"band_gap_eV": 0.0}, "ground_state": {"method": "r²SCAN+rVV10", "program": "dft", "energy_above_hull_meV_per_atom": 19, "band_gap_eV": 0.0, "band_gap_with_spin_orbit_eV": 0.0, "magnetic_order": "antiferromagnetic"}, "notes_on_the_results": {"notes": ["HSE06's state is the lower of two that were found with the d or f orbitals filled differently, by 5 meV per atom."]}, "run_times": {"this_property": ["HSE06 single point with band energies, 2 runs (24 atoms, 12 k-points, bands at 8 k-points, spin-polarised): 23 to 28 min each on 32 vCPUs (Intel Xeon).", "PBEsol+U single point, 3 runs (24 atoms, 4 k-points, spin-polarised): 25 s to 4.4 min each on 4 vCPUs (Intel Xeon), summing to 5.4 min.", "PBEsol+U search for the lowest filling of the orbitals (24 atoms, 4 k-points, spin-polarised, light settings): 10 min on 4 vCPUs (Intel Xeon).", "Together these used 28 vCPU-hours."]}}